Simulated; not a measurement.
{"material": "amorphous Hf₃₉Si₃₈Zr₂₃ oxide", "family": "amorphous high-κ oxides", "design": {"base": "Hf", "second": "Si", "second_percent": 38, "third": "Zr", "third_percent": 23, "fourth": null, "fourth_percent": 0, "nitrogen": 0}, "nominal_atomic_percent": {"Hf": 13.0, "O": 66.67, "Si": 12.67, "Zr": 7.67}, "method": "One cell of this glass, which learned potentials quenched from the melt and DFT then relaxed. One cell's values scatter about the glass's. Springs kept the hot anions from pairing. So fast a quench leaves more disorder than a real glass has, and the composition may really crystallise or unmix. VASP then calculated the cells in r²SCAN+rVV10 at one k-point, without spin. A cell counts as relaxed if no force is over 0.15 eV/Å. A learned potential proposes how the ions follow a strain or a field, and directions in which it slides are pinned. That can leave one cell's modulus a fifth too high. The moduli are Voigt's averages, an upper bound. Neighbours are counted within 1.32 times the cation's usual distance to its three nearest anions, and their means are over the cations. The mean bond length averages each kind of bond's median. The formation energy is from the elements' crystals and molecules, whose runs had their own cutoff and k-meshes, with no correction. The electrons' responses are plain r²SCAN's. The spectrum is of independent electrons on a finer mesh, with the empty bands raised by HSE06's shift. Tauc's line is fitted where α is 30,000 to 200,000 per cm, and no gap is given where it ends well below the cells' lowest transitions. The index is at 633 nm, from ε∞ in a finite field, with that spectrum's dispersion.", "check_against_measurements": {"summary": "Against measurements on dense films and bulk glasses of oxides and oxynitrides, this method's mean error, and its root-mean-square error in a change, were: density 1% low and 5% (45 cases); Young's modulus 18% low and 21% (29 cases); index 1% high and 3% (34 cases); dielectric constant κ 3% low and 37% (76 cases); Tauc gap 13% low and 23% (31 cases, and 1 with no value). Over amorphous materials of all sorts, they were 1% high and 2% for 50 bond lengths, and 1% high and 13% for 53 coordination numbers. No formation energy or thermal conductivity was compared.", "properties": {"density": {"bar": "met", "least_change_taken_as_resolved": "12%"}, "Young's modulus": {"bar": "missed, with an error in a change of 21% (23% among films), against a bar of 11% and 64% for predicting no change", "least_change_taken_as_resolved": "26%"}, "refractive index": {"bar": "missed, with an error in a change of 4.1% among films, against a bar of 3.5% and 19% for predicting no change", "least_change_taken_as_resolved": "7%"}, "dielectric constant κ": {"bar": "missed, with an error in a change of 37% (45% among films), against a bar of 15% and 90% for predicting no change", "least_change_taken_as_resolved": "57%"}, "Tauc gap": {"bar": "missed, with an error in a change of 23%, against a bar of 9% and 39% for predicting no change", "least_change_taken_as_resolved": "26%"}, "mean bond length": {"bar": "missed, with an error in a change of 2.7% among films, against a bar of 2% and 22% for predicting no change", "least_change_taken_as_resolved": "4%"}, "mean coordination number": {"bar": "missed, with an error in a change of 13% (15% among films), against a bar of 10% and 69% for predicting no change", "least_change_taken_as_resolved": "17%"}}}, "atoms_in_the_cell": {"Hf": 13, "O": 68, "Si": 13, "Zr": 8}, "density_g_per_cm3": 5.526, "youngs_modulus_gpa": 97.865, "mean_coordination": 5.235, "mean_bond_length_angstrom": 1.964, "formation_energy_ev_per_atom": -3.37, "static_dielectric_constant": 11.808, "refractive_index": 1.861, "tauc_gap_ev": 5.682, "bulk_modulus_gpa": 71.233, "shear_modulus_gpa": 38.498, "electronic_dielectric_constant": 3.38, "hse06_gap_between_levels_at_gamma_ev": 5.362, "failures": [], "structure_from_the_learned_potential": {"cubic_cell_side_angstrom": 11.084, "positions_angstrom": {"Hf": [[1.206, 8.093, 10.004], [1.072, 0.103, 8.68], [5.284, 1.396, 4.351], [4.116, 2.029, 7.742], [3.78, 7.507, 1.364], [6.184, 8.094, 3.776], [6.217, 10.279, 6.358], [8.644, 5.015, 2.994], [3.31, 10.153, 3.582], [7.651, 3.088, 9.641], [8.729, 1.891, 5.059], [3.032, 5.233, 8.438], [5.59, 6.927, 7.1]], "O": [[10.514, 8.985, 11.077], [7.092, 4.35, 2.025], [5.429, 8.844, 8.003], [6.575, 4.607, 10.291], [2.308, 3.846, 1.977], [2.783, 3.622, 7.07], [0.685, 6.863, 0.532], [5.81, 5.013, 6.934], [2.637, 6.366, 2.764], [1.759, 10.132, 10.347], [7.604, 3.426, 5.742], [6.181, 2.761, 8.136], [1.367, 2.336, 5.157], [6.995, 0.753, 5.396], [1.455, 6.022, 9.318], [0.516, 5.068, 3.653], [9.271, 1.288, 6.916], [3.005, 9.699, 1.576], [10.621, 1.119, 0.143], [9.824, 6.485, 4.161], [7.308, 2.244, 0.384], [9.654, 3.454, 10.318], [8.408, 4.298, 8.149], [8.335, 7.711, 1.298], [5.839, 8.292, 1.598], [7.775, 6.834, 7.449], [7.392, 9.589, 10.733], [4.93, 2.994, 1.146], [8.822, 10.538, 1.767], [3.429, 0.939, 5.937], [2.743, 1.099, 0.467], [6.547, 7.231, 10.422], [2.79, 4.587, 4.586], [9.807, 5.544, 1.375], [10.094, 10.588, 8.854], [4.479, 10.419, 10.584], [3.42, 6.516, 6.916], [5.211, 10.255, 4.504], [2.786, 8.917, 5.329], [0.612, 4.621, 6.114], [7.759, 10.221, 7.675], [0.301, 1.919, 8.882], [9.294, 3.398, 3.823], [8.015, 9.153, 3.882], [4.117, 8.203, 3.309], [1.004, 7.07, 5.374], [3.006, 7.915, 10.702], [0.974, 3.52, 10.828], [9.841, 6.053, 6.491], [9.979, 8.914, 5.941], [5.375, 0.351, 7.833], [8.14, 0.943, 9.414], [5.105, 2.759, 5.884], [10.524, 9.066, 3.066], [6.538, 2.021, 2.997], [1.001, 0.096, 6.655], [1.544, 10.849, 4.306], [4.75, 6.149, 9.048], [9.53, 0.305, 4.144], [1.122, 8.927, 8.084], [3.801, 0.921, 3.178], [9.813, 6.193, 9.244], [5.103, 6.826, 5.084], [2.859, 0.898, 8.654], [4.625, 5.884, 0.592], [6.702, 8.378, 5.83], [3.639, 3.528, 9.466], [7.399, 6.536, 3.89]], "Si": [[5.634, 5.872, 10.401], [8.872, 0.268, 8.076], [3.022, 10.625, 0.202], [11.035, 5.801, 5.138], [1.874, 0.837, 5.475], [10.934, 2.42, 10.329], [9.238, 10.09, 3.276], [6.488, 2.904, 1.606], [6.345, 3.55, 6.674], [1.892, 3.752, 5.72], [2.011, 4.881, 3.11], [7.063, 8.214, 0.501], [8.965, 5.766, 7.906]], "Zr": [[3.142, 7.0, 4.879], [10.84, 5.234, 10.69], [5.946, 10.181, 9.322], [8.632, 7.567, 5.54], [0.835, 9.083, 6.096], [10.269, 7.706, 1.634], [3.164, 2.996, 0.369], [9.32, 10.71, 10.983]]}}, "structure_relaxed_by_dft": {"cubic_cell_side_angstrom": 11.061, "positions_angstrom": {"Hf": [[1.198, 8.085, 9.981], [1.075, 0.101, 8.662], [5.276, 1.397, 4.338], [4.114, 2.04, 7.742], [3.762, 7.488, 1.357], [6.158, 8.082, 3.769], [6.174, 10.256, 6.352], [8.621, 5.024, 2.979], [3.301, 10.133, 3.575], [7.654, 3.062, 9.614], [8.686, 1.906, 5.044], [3.038, 5.227, 8.418], [5.577, 6.92, 7.093]], "O": [[10.49, 8.946, 0.005], [7.07, 4.357, 2.006], [5.407, 8.823, 7.996], [6.553, 4.564, 10.257], [2.32, 3.838, 1.972], [2.779, 3.613, 7.056], [0.714, 6.844, 0.544], [5.739, 4.99, 6.962], [2.615, 6.362, 2.753], [1.741, 10.107, 10.336], [7.571, 3.456, 5.71], [6.186, 2.733, 8.117], [1.359, 2.342, 5.132], [6.967, 0.759, 5.399], [1.457, 5.998, 9.306], [0.508, 5.047, 3.644], [9.236, 1.308, 6.903], [2.99, 9.66, 1.577], [10.612, 1.112, 0.13], [9.817, 6.511, 4.109], [7.332, 2.224, 0.391], [9.645, 3.452, 10.278], [8.39, 4.276, 8.113], [8.324, 7.701, 1.357], [5.817, 8.27, 1.593], [7.744, 6.81, 7.427], [7.385, 9.561, 10.73], [4.941, 2.95, 1.133], [8.816, 10.533, 1.777], [3.416, 0.932, 5.912], [2.723, 1.092, 0.473], [6.577, 7.179, 10.422], [2.786, 4.589, 4.576], [9.797, 5.532, 1.362], [10.072, 10.559, 8.829], [4.474, 10.393, 10.58], [3.398, 6.51, 6.902], [5.204, 10.23, 4.483], [2.793, 8.906, 5.33], [0.614, 4.634, 6.11], [7.731, 10.199, 7.641], [0.299, 1.92, 8.841], [9.282, 3.414, 3.814], [8.002, 9.142, 3.89], [4.099, 8.182, 3.307], [0.993, 7.072, 5.345], [3.008, 7.896, 10.664], [0.99, 3.511, 10.8], [9.787, 6.021, 6.431], [9.942, 8.911, 5.959], [5.341, 0.347, 7.828], [8.105, 0.92, 9.391], [5.086, 2.749, 5.876], [10.521, 9.059, 3.086], [6.565, 2.026, 3.009], [0.985, 0.106, 6.641], [1.53, 10.823, 4.287], [4.742, 6.152, 9.042], [9.509, 0.316, 4.161], [1.121, 8.914, 8.065], [3.806, 0.912, 3.15], [9.805, 6.189, 9.197], [5.096, 6.814, 5.077], [2.853, 0.899, 8.647], [4.612, 5.86, 0.597], [6.678, 8.368, 5.823], [3.657, 3.511, 9.435], [7.379, 6.522, 3.896]], "Si": [[5.63, 5.842, 10.386], [8.851, 0.261, 8.047], [3.009, 10.595, 0.207], [11.002, 5.797, 5.112], [1.856, 0.838, 5.455], [10.923, 2.416, 10.297], [9.23, 10.077, 3.283], [6.499, 2.893, 1.603], [6.322, 3.551, 6.666], [1.885, 3.753, 5.712], [2.002, 4.874, 3.096], [7.064, 8.184, 0.52], [8.943, 5.748, 7.872]], "Zr": [[3.132, 6.985, 4.871], [10.845, 5.229, 10.648], [5.943, 10.165, 9.314], [8.601, 7.567, 5.51], [0.826, 9.078, 6.074], [10.272, 7.668, 1.667], [3.168, 2.983, 0.363], [9.308, 10.681, 10.963]]}}, "run_times": ["melt and quench on the learned potential PET-MAD-S 1.6 (with VASP's single points, to correct its pressure), 6 runs (96 to 102 atoms): 6,240 to 8,439 s each on 4 vCPUs (AMD EPYC).", "r²SCAN+rVV10 relaxation in VASP, 6 runs (96 to 102 atoms): 288 to 3,905 s each on 16 vCPUs (AMD EPYC, Intel Xeon).", "r²SCAN response to a field in VASP, 4 runs (96 to 102 atoms): 1,458 to 2,022 s each on 16 vCPUs (AMD EPYC, Intel Xeon).", "r²SCAN+rVV10 force constants in VASP, 4 runs (96 to 102 atoms): 448 to 1,258 s each on 16 vCPUs (AMD EPYC, Intel Xeon).", "r²SCAN+rVV10 elastic constants in VASP, 6 runs (96 to 102 atoms): 893 to 2,011 s each on 16 vCPUs (AMD EPYC, Intel Xeon).", "HSE06 levels in VASP, 4 runs (96 to 102 atoms): 255 to 312 s each on 16 vCPUs (AMD EPYC).", "r²SCAN optical spectrum in VASP, 4 runs (96 to 102 atoms): 522 to 789 s each on 16 vCPUs (AMD EPYC, Intel Xeon)."]}